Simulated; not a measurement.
{"fragment": "CH3N(CH3)CH2CHN(CH3)CH3", "formula": "C6H15N2", "face": "NiAl(110)", "about": "Part of a network of reactions for the thermal atomic layer deposition of NiAl on itself. The slab was cut from the crystal at rev-vdW-DF2's lattice (a = 2.881 Å), and is 6.2 Å thick, with its lowest 50% of atoms held and Al and Ni outermost. In rev-vdW-DF2 it had the lowest surface energy of 8 endings of 5 low-index faces that aren't polar, each in its smallest cell, at chemical potentials midway between those of the film's equilibria with its two neighbouring solids. In rev-vdW-DF2's tests of this slab with Cl, CO and an adatom, a finer k-mesh than the energies' moved an energy of adsorption by up to 0.02 eV (1.2%), a wider cell (where the site was the same) by 0.01 eV (1.1%), and more held layers by 0.04 eV (2.9%), where the percentages are of those energies' mean size.", "method": "Plane-wave PAW DFT. rev-vdW-DF2 made the structures and vibrations, from starts that learned potentials proposed, and r²SCAN+rVV10, optB88-vdW and RPBE are single points on those structures. optB88-vdW is close kin to rev-vdW-DF2, so their agreement shows little, and RPBE has no dispersion, so it binds large fragments too weakly. A star marks what is adsorbed. Each fragment is alone in its cell on a clean face, where a film that grows is crowded and rough. Energies are electronic, with no zero-point energy unless they say so. The slab is Al32Ni32, with its lowest 32 atoms held, in a cell of 0.94 nm² by 22.5 Å, with a dipole correction. Its k-mesh is 2×2 shifted for structures and 3×3 for energies, which are extrapolated from a Gaussian smearing of 0.2 eV. Each energy had a search for lower electronic states. rev-vdW-DF2's also tested for a magnet, and the other methods have spin only where it found one. Free molecules and solids were relaxed in rev-vdW-DF2 too, in cells and meshes of their own, and each method has one cutoff for them and the slab. Atoms count as bonded within 1.22 times the sum of their covalent radii plus 0.1 Å, and hollows of different stacking aren't told apart. Wavenumbers are with the slab held still, so by the reduced mass the stretch of a bond to one of its atoms is too low, by up to about half where that atom is much the lighter.", "search": "The learned potential PET-MAD relaxed 112 starts, which were made by docking it at random sites. It then tried 96 changes to the lowest. Another learned potential relaxed 144 more starts. DFT relaxed 5 of the proposed structures.", "known_errors": ["Against 9 binding energies of H, O and small molecules on Ru, Rh and Ir, derived from measurements, the mean absolute error was 0.33 eV (29% of the mean size) in rev-vdW-DF2, 0.49 (43%) in r²SCAN+rVV10, 0.33 (29%) in optB88-vdW and 0.29 (25%) in RPBE. In rev-vdW-DF2, all of them were too strong. RPBE's error is mostly that of NH₃ and two alkanes, which it binds too weakly or not at all. In rev-vdW-DF2, 7 differences between them of over 0.2 eV (0.61 on average) were 25% off, and 100% had the right sign. So rev-vdW-DF2 missed our pass mark (0.2 eV and 25%, with differences under 50% off and 85% right in sign). Trends between faces are barely tested. No measured case had a halogen, a precursor or a large ligand, or was on Mo or a compound.", "A random 75 early fragments were searched again, about three times as hard and from another seed. In rev-vdW-DF2 that found a state over 0.1 eV lower (3% of a mean formation energy) in 6 of them, by at most 0.8 eV. The larger ones among them had had about 50 to 65 starts on PET-MAD, where later ones have 112."], "formation_energy_eV": {"reaction": "6 CH4(g) + 2 NH3(g) → CH3N(CH3)CH2CHN(CH3)CH3* + 7.5 H2(g)", "rev-vdW-DF2": 4.85, "r²SCAN+rVV10": 5.45, "optB88-vdW": 4.73, "RPBE": 7.97, "range": "3.24 eV, 56% of their mean size (0.72 eV without RPBE)", "signs": "agree"}, "in_rev-vdW-DF2": {"bonded": "N to 1 Al (×2); C to 1 Ni", "bonds_to_the_slab_Å": {"N5–Al(s)": [2.14], "C10–Ni(s)": [2.01], "N15–Al(s)": [2.24]}, "own_bonds_Å": {"C1–N5": 1.48, "N5–C6": 1.48, "N5–C10": 1.53, "C10–C12": 1.53, "C12–N15": 1.49, "N15–C16": 1.48, "N15–C20": 1.48}, "bader_charge_e": -0.57, "bader_charges_e": {"C1": 0.28, "N5": -1.09, "C6": 0.29, "C10": 0.05, "C12": 0.3, "N15": -1.07, "C16": 0.28, "C20": 0.28}, "work_function_eV": {"clean": 4.89, "with_it": 3.11}, "d_band_centre_of_the_bonded_atoms_when_clean_eV": -1.53, "largest_move_of_a_slab_atom_Å": 0.24, "wavenumbers_cm-1": "72 85 95 138 156 181 200 211 228 257 267 299 310 332 337 423 440 459 492 508 552 762 829 907 929 964 1002 1005 1023 1067 1073 1081 1112 1150 1159 1191 1209 1217 1259 1313 1353 1374 1382 1401 1406 1413 1415 1421 1428 1434 1437 1440 1443 1447 2809 2883 2889 2897 2899 2910 2948 2953 2976 2980 2986 2995 3005 3012 3017", "poses_and_their_eV_above_it_on_the_structures_mesh": [["N to 1 Al (×2); C to 1 Ni", 0.0], ["N to 1 Al (×2); C to 1 Ni", 0.07], ["N to 1 Al (×2); C to 1 Ni", 0.13], ["N to 1 Al (×2); C to 1 Al and 1 Ni", 0.23], ["N to 1 Al; C to 1 Ni", 0.47]], "structure_Å": "C1 0.00 0.00 2.82; H2 -0.15 1.09 2.88; H3 0.18 -0.40 3.83; H4 0.88 -0.18 2.18; N5 -1.20 -0.61 2.21; C6 -2.36 -0.37 3.09; H7 -2.48 0.72 3.23; H8 -2.22 -0.86 4.06; H9 -3.27 -0.74 2.60; C10 -1.04 -2.10 1.88; H11 -2.02 -2.52 2.16; C12 0.00 -2.83 2.73; H13 1.01 -2.43 2.54; H14 -0.20 -2.71 3.82; N15 0.05 -4.29 2.45; C16 1.23 -4.87 3.12; H17 1.27 -5.94 2.90; H18 1.18 -4.70 4.21; H19 2.14 -4.40 2.71; C20 -1.17 -4.95 2.98; H21 -1.08 -6.03 2.85; H22 -1.28 -4.72 4.06; H23 -2.06 -4.62 2.43; Al(s) -1.46 0.06 0.19; Ni(s) -0.67 -2.33 -0.09; Al(s) 0.18 -4.65 0.24"}, "run_times": ["a search for a fragment's poses with the learned potential PET-MAD (87 atoms): 1,000 s on 16 vCPUs (Intel Xeon).", "relaxations with a learned potential, and not DFT (87 atoms): 26 s on one shared H100.", "rev-vdW-DF2 relaxation of a slab, 6 runs (64 to 87 atoms): 23 to 130 s each on 16 vCPUs (AMD EPYC, Intel Xeon).", "rev-vdW-DF2 single point on a slab, with a search for lower electronic states, 3 runs (64 to 87 atoms): 11 to 165 s each on 16 vCPUs (AMD EPYC).", "r²SCAN+rVV10 single point on a slab, with a search for lower electronic states, 2 runs (64 to 87 atoms): 71 to 127 s each on 16 vCPUs (AMD EPYC, Intel Xeon).", "optB88-vdW single point on a slab, with a search for lower electronic states, 2 runs (64 to 87 atoms): 18 to 45 s each on 16 vCPUs (AMD EPYC, Intel Xeon).", "RPBE single point on a slab, with a search for lower electronic states, 2 runs (64 to 87 atoms): 17 to 50 s each on 16 vCPUs (AMD EPYC, Intel Xeon).", "rev-vdW-DF2 force constants of an adsorbate by finite differences in the DFT code, 4 runs (87 atoms): 349 to 997 s each on 16 vCPUs (AMD EPYC, Intel Xeon)."]}